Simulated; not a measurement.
{"formula": "TeO2", "space_group": "P4_12_12", "property": "thermal expansion", "method": {"name": "the quasi-harmonic approximation to first order (Grüneisen's relation), by finite displacements in r²SCAN", "program": "The DFT code for the forces and stresses, with our own scripts for the phonons and their sums", "known_error": "In our test of r²SCAN on 31 insulators without moments, mostly simple and all bonded in three dimensions, the mean coefficient near 300 K was typically 9% from the measured one, and nine in ten were within 20%, while the seven whose axes were compared, all uniaxial, were typically 1 × 10⁻⁶/K off along an axis and 4 at worst, which a crystal that expands more may exceed."}, "notes": ["The phonons are frozen waves at one special wavevector, in a supercell of 48 atoms, with the crystal pulled and pushed by up to 0.8%.", "The modes and the stiffness are kept as at 0 K, so above 300 K a real crystal's coefficient usually rises further than these do.", "The full quasi-harmonic approximation, which lets the crystal soften as it swells, tends to overshoot in insulators. Here the full approximation takes each frequency as a straight line in the strain. In our test on seven cubic crystals, a fifth to a third of its rise over the first-order value came from that simplification.", "The listed modes are at the volume of 0 K, and their Grüneisen parameters are for pressure from all sides. A single mode's is less sure than a group's, above all at a low frequency.", "Left out are defects, melting and other changes of phase, and any anharmonicity beyond the modes' shift with strain.", "A mean coefficient is over the directions, and at one temperature unless a range is named. The bulk moduli are Reuss's bound. Those at 0 and 300 K are the static lattice's at those temperatures' volumes, so they have only the softening that comes from swelling. The modes are grouped by frequency, and their Grüneisen parameters are weighted by heat capacity. Those, the thermal pressures and any compliances are at the volume of 0 K with zero-point motion, and the mean coefficient is the thermal pressure over three times the modulus there.", "Wavevectors q are in the reciprocal axes of the conventional cell.", "The values leave out spin–orbit coupling.", "The remaining notes are on the crystal's structure and ground state.", "The gap in r²SCAN is typically 20 to 30% too narrow, by our tests."], "caution": "Some of these results are doubtful; see the notes after them.", "structure": {"cell": {"a": 4.845, "c": 7.704}, "sites": [["Te", "4a", 0.0299, 0.0299, 0], ["O", "8b", 0.1388, 0.262, 0.184]], "relaxed_in": "r²SCAN", "starting_structure": "a measured one from the Crystallography Open Database"}, "values": {"mean_linear_expansion_at_300_K_1e-6_per_K": 15.4, "expansion_by_axis_at_300_K_1e-6_per_K": {"a": 19.4, "b": 19.4, "c": 7.4}, "thermal_pressure_by_axis_at_300_K_MPa_per_K": {"a": 2.0, "b": 2.0, "c": 1.3}, "compliances_at_0_K_per_TPa": {"S11 + S12": 11.4, "S13": -2.24, "S33": 12.3}, "mean_linear_expansion_by_temperature_1e-6_per_K": {"100 K": 9.9, "200 K": 14.0, "300 K": 15.4, "400 K": 15.9, "500 K": 16.2, "700 K": 16.4, "1000 K": null, "1300 K": null}, "mean_linear_expansion_from_300_to_1000_K_1e-6_per_K": null, "fully_quasi_harmonic_expansion_at_300_K_1e-6_per_K": 17.0, "mean_gruneisen_parameter_at_300_K": 0.81, "mean_frequency_by_third_of_the_modes_cm-1": {"lowest": 112, "middle": 269, "highest": 579}, "gruneisen_parameter_by_third_of_the_modes": {"lowest": 1.2, "middle": 0.7, "highest": 0.3}, "part_of_mean_expansion_by_third_of_the_modes_1e-6_per_K": {"lowest": 9.0, "middle": 5.0, "highest": 1.4}, "thermal_pressure_at_300_K_MPa_per_K": 1.8, "zero_point_swelling_percent_of_volume": 0.64, "volume_at_300_K_Å3_per_atom": 15.31, "density_at_300_K_g_per_cm3": 5.77, "static_bulk_modulus_GPa": 40, "bulk_modulus_at_0_K_GPa": 38, "bulk_modulus_at_300_K_GPa": 36, "heat_capacity_at_constant_pressure_at_300_K_J_per_K_mol_atoms": 20.1, "specific_heat_at_300_K_J_per_g_K": 0.378, "calculated_wavevectors": [{"at": "q = (1/4, 1/4, 1/4)", "modes_as_cm-1_and_gruneisen_parameter": [[45, 0.8], [58, 1.4], [70, 1.7], [76, 2.1], [80, 1.7], [98, 1.8], [128, 1.4], [140, 0.8], [149, 0.6], [154, 0.5], [166, 0.6], [175, 0.48], [200, 0.69], [212, 0.74], [221, 0.67], [244, 0.81], [256, 0.8], [267, 0.55], [283, 0.5], [287, 0.66], [299, 1.42], [308, 0.53], [324, 0.59], [332, 0.73], [350, 0.73], [352, 0.82], [389, 0.7], [393, 0.73], [595, -0.09], [613, 0.06], [616, -0.08], [631, -0.07], [716, -0.05], [733, -0.1], [772, -0.04], [793, 0.03]]}]}, "measured": ["The measured bulk modulus is 45.3 GPa, at 303 K, by resonant ultrasound spectroscopy, on a single crystal (Ogi et al., Physical Review B, 2004).", "The measured Grüneisen parameter is about 0.9, at room temperature (assessed by White et al., Journal of Physics: Condensed Matter, 1990).", "Measured: Grüneisen parameter 0.873 (tetragonal, 293 K, thermodynamic, from measured expansion, bulk modulus and heat capacity).", "Measured: bulk modulus 44.45 GPa (tetragonal, 293 K, isothermal, Hill average from single-crystal constants, ultrasonic pulse).", "Measured: bulk modulus 46.75 GPa (tetragonal, 298 K, isothermal, Hill average from single-crystal constants, ultrasonic pulse).", "Measured: bulk modulus 47.35 GPa (tetragonal, 298 K, adiabatic, Hill average from single-crystal constants, ultrasonic pulse).", "Measured: density 5990 kg/m³, or 5.99 g/cm³ (tetragonal 422).", "Measured: density 5.99 g/cm³ (tetragonal, 298 K, X-ray density).", "Measured: density 6.018 g/cm³ (paratellurite, X-ray).", "Measured: heat capacity 63.9 J/(mol K) (298 K).", "Measured: heat capacity 66.5 J/(mol K) (298 K).", "Measured: heat capacity 15.89 cal/(mol K) (298 K).", "Measured: linear thermal expansion coefficient 17.7 10⁻⁶/K (paratellurite, single crystal, along a, 293 K).", "Measured: linear thermal expansion coefficient 4.9 10⁻⁶/K (tetragonal, single crystal, along c).", "Measured: linear thermal expansion coefficient 5.5 10⁻⁶/K (paratellurite, single crystal, along c, 293 K).", "Measured: linear thermal expansion coefficient 5.6 10⁻⁶/K (paratellurite, along c, 298 K).", "Measured: linear thermal expansion coefficient 15 10⁻⁶/K (tetragonal, single crystal, along a).", "Measured: volume 14.66 Å³/atom (diffraction).", "Measured: volume 14.70 Å³/atom (diffraction)."], "ground_state": {"method": "r²SCAN", "program": "dft", "energy_above_hull_meV_per_atom": 0, "magnetic_order": "none"}, "notes_on_the_results": {"notes": ["As a check, a set that samples the zone more coarsely (2 special wavevectors, in supercells of up to 24 atoms) gives a mean coefficient of 15.5 × 10⁻⁶/K and a mean Grüneisen parameter of 0.82. Along an axis the two sets' coefficients differ by up to 0.7 × 10⁻⁶/K. Both sets were chosen by the learned potentials PET-OMAD and PET-OMat, which give 10.6 and 18.1 × 10⁻⁶/K for the mean coefficient, on structures that the potentials relaxed and DFT didn't.", "By 1000 K its length along an axis has changed by over 1.7%, beyond which this first-order theory isn't trusted. At face value, and if the crystal stays solid, its mean coefficients in 10⁻⁶/K are 16.5 at 1000 K, 16.6 at 1300 K and an average of 16.2 from 300 to 1000 K, none of which is counted as a result.", "In the coarser set of wavevectors, the Grüneisen parameters of the groups of modes differ by up to 0.03, and their mean frequencies by up to 3%.", "Modes with a negative Grüneisen parameter cancel under 1% of what the rest adds to the mean coefficient. In the coarser set that share is 1%.", "In DFT the crystal has no imaginary mode at the wavevectors that were calculated for these numbers, near the volume that zero-point motion gives it. It is stable throughout the zone in the learned potentials PET-OMAD and PET-OMat, on structures that the potentials relaxed and DFT didn't. But in the learned potential PET-MAD, which relaxes the structure in place of DFT, the crystal has an imaginary mode of 39i cm⁻¹ at rest or under a slight strain. None of the distortions that DFT tried, frozen in with nothing relaxed, lowers its energy noticeably. If it has a very soft mode after all, so few wavevectors miss what that adds.", "A separate calculation of its harmonic spectrum, by frozen waves, found no imaginary mode at its own wavevectors."]}, "run_times": {"this_property": ["The learned potential PET-OMAD, relaxation, and quasi-harmonic phonons in supercells (12-atom unit cell): 1.7 min on 4 vCPUs (Intel Xeon).", "The learned potential PET-MAD, relaxation, and quasi-harmonic phonons in supercells (12-atom unit cell): 70 s on 4 vCPUs (Intel Xeon).", "The learned potential PET-OMat, relaxation, and quasi-harmonic phonons in supercells (12-atom unit cell): 93 s on 4 vCPUs (Intel Xeon).", "The learned potential PET-MAD, search for soft phonons and shears in small supercells, with nothing relaxed (12-atom unit cell, 6 irreducible q-points): 22 s on 4 vCPUs (Intel Xeon).", "The learned potential PET-OMat, search for soft phonons and shears in small supercells, with nothing relaxed (12-atom unit cell, 6 irreducible q-points): 19 s on 4 vCPUs (Intel Xeon).", "r²SCAN single point, 22 runs: from 7 s (12 atoms, 128 k-points) to 19 s (24 atoms, 128 k-points) on 4 vCPUs (AMD EPYC), summing to 4.3 min.", "r²SCAN single point, 130 runs: from 10 s (24 atoms, 48 k-points) to 45 s (48 atoms, 24 k-points) on 16 vCPUs (AMD EPYC), summing to 45 min.", "Together these used 13 vCPU-hours."]}}